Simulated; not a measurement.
{"formula": "Ca2RuSn2", "space_group": "C2/m", "property": "plasma frequency and Fermi velocity", "method": {"name": "r²SCAN", "program": "The DFT code and BoltzTraP2 26.3.1", "known_error": "In our tests on 28 metals, its plasma frequencies missed the measured ones by 13% in the median and were mostly too high, most of all in the magnets Fe and FeSn, at 1.7 and 2.6 times the measured."}, "notes": ["BoltzTraP2 interpolated the bands from 1639 irreducible k-points. The sums over the Fermi surface are at 300 K, without spin–orbit coupling. The plasma frequency is Drude's, unscreened. All electrons are taken to have one mean free path λ, which isn't calculated. Correlations that make electrons heavier are left out."], "values": {"plasma_frequency_eV": 2.35, "rms_fermi_velocity_1e5_m_per_s": 2.84, "resistivity_times_mean_free_path_1e-16_ohm_m2": 27.5, "lowest_plasma_frequency_eV": 1.75, "highest_plasma_frequency_eV": 2.93, "resistivity_times_mean_free_path_along_best_axis_1e-16_ohm_m2": 19.5, "resistivity_times_mean_free_path_along_worst_axis_1e-16_ohm_m2": 39.4}, "structure": {"cell": {"a": 11.32, "b": 4.662, "c": 11.181, "beta": 119.45}, "sites": [["Ca", "4i", 0, 0, 0.1668], ["Ca", "4i", 0.1857, 0, 0.605], ["Ru", "4i", 0.277, 0, 0.1237], ["Sn", "4i", 0.3414, 0, 0.9277], ["Sn", "4i", 0.4965, 0, 0.6312]], "relaxed_in": "r²SCAN", "starting_structure": "a calculated one from the Open Quantum Materials Database"}, "ground_state": {"method": "r²SCAN", "program": "dft", "energy_above_hull_meV_per_atom": 83, "magnetic_order": "none"}, "notes_on_the_results": {"notes": ["The plasma frequency is 2.93 eV along b, 2.20 at 6° from the normal to the ab plane and 1.75 at 6° from a, with a root mean square of 2.35. On their own k-mesh, these sums have 0.67 states per eV and atom at the Fermi level.", "The resistivity times λ is 19.5 × 10⁻¹⁶ Ω m² along b, 30.7 at 10° from the normal to the ab plane and 39.4 at 10° from a, with a harmonic mean of 27.5."]}, "run_times": {"this_property": ["r²SCAN single point with band energies, 7 runs (10 atoms, 200 k-points): from 14 s (bands at 86 k-points) to 46 s (bands at 1,639 k-points) on 16 vCPUs (AMD EPYC), summing to 3.1 min.", "BoltzTraP2, band interpolation and Boltzmann transport, 4 runs (10 atoms): from 2 s (6 bands, 86 irreducible k-points) to 9 s (7 bands, 1,639 irreducible k-points) on 4 vCPUs (AMD EPYC), summing to 17 s.", "Together these used 50 vCPU-minutes."]}}